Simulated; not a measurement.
{"formula": "Zr2TcTl", "space_group": "P4/mmm", "property": "plasma frequency and Fermi velocity", "method": {"name": "r²SCAN", "program": "The DFT code and BoltzTraP2 26.3.1", "known_error": "In our tests on 28 metals, its plasma frequencies missed the measured ones by 13% in the median and were mostly too high, most of all in the magnets Fe and FeSn, at 1.7 and 2.6 times the measured."}, "notes": ["BoltzTraP2 interpolated the bands from 1507 irreducible k-points. The sums over the Fermi surface are at 300 K, without spin–orbit coupling. The plasma frequency is Drude's, unscreened. All electrons are taken to have one mean free path λ, which isn't calculated. Correlations that make electrons heavier are left out."], "values": {"plasma_frequency_eV": 2.99, "rms_fermi_velocity_1e5_m_per_s": 4.52, "resistivity_times_mean_free_path_1e-16_ohm_m2": 26.5, "lowest_plasma_frequency_eV": 2.93, "highest_plasma_frequency_eV": 3.02, "resistivity_times_mean_free_path_along_best_axis_1e-16_ohm_m2": 25.8, "resistivity_times_mean_free_path_along_worst_axis_1e-16_ohm_m2": 28.2}, "structure": {"cell": {"a": 3.342, "c": 7.271}, "sites": [["Zr", "2g", 0, 0, 0.2145], ["Tc", "1c", 0.5, 0.5, 0], ["Tl", "1d", 0.5, 0.5, 0.5]], "relaxed_in": "r²SCAN", "starting_structure": "a calculated one from the Alexandria database"}, "ground_state": {"method": "r²SCAN", "program": "dft", "energy_above_hull_meV_per_atom": 0, "magnetic_order": "none"}, "notes_on_the_results": {"notes": ["The plasma frequency is 3.02 eV in the ab plane and 2.93 along c, with a root mean square of 2.99. On their own k-mesh, these sums have 0.34 states per eV and atom at the Fermi level.", "The resistivity times λ is 25.8 × 10⁻¹⁶ Ω m² in the ab plane and 28.2 along c, with a harmonic mean of 26.5."]}, "run_times": {"this_property": ["r²SCAN single point with band energies, 6 runs (4 atoms, 576 k-points): from 11 s (bands at 105 k-points) to 39 s (bands at 320 k-points) on 4 vCPUs (Intel Xeon), summing to 2.0 min.", "r²SCAN single point with band energies (4 atoms, 576 k-points, bands at 1,507 k-points): 11 s on 16 vCPUs (Intel Xeon).", "BoltzTraP2, band interpolation and Boltzmann transport, 4 runs (4 atoms, 3 bands): from 5 s (105 irreducible k-points) to 18 s (1,507 irreducible k-points) on 4 vCPUs (AMD EPYC), summing to 37 s.", "Together these used 14 vCPU-minutes."]}}